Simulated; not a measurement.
{"formula": "Ce2Co12P7", "space_group": "P-6", "property": "Bader charges", "method": {"name": "r²SCAN, with Bader's analysis of the density", "program": "our DFT code", "known_error": "In our tests on over 100 crystals, our DFT code's and VASP's mean charges of an element differed by 0.01 e in the median, and by about 0.3 e at most, in perchlorates, where our DFT code's match a calculation with all the electrons."}, "notes": ["Sites are numbered by element in the order of the structure's list, and are given only where an element's atoms differ by 0.05 e or more.", "A Bader charge is not an oxidation state: in a salt it's usually smaller, and in an alloy it also counts how the atoms share the space.", "Our own script averages the atoms' charges, and gives any maximum of the density on a bond between two like atoms of a non-metal or metalloid to those atoms.", "Electrons between the atoms, as in an electride, count as an atom's unless the density has a maximum there.", "The remaining notes are on the crystal's structure and ground state.", "r²SCAN leaves the 4f electron of trivalent Ce at the Fermi level, which can make an insulator a metal. A partly filled 4f shell has several states in r²SCAN, and a calculation can end in one that is up to 0.1 eV per atom above the lowest. r²SCAN puts the magnetic metals Cr, Fe and Co too low in energy beside many of their compounds, so one that has been made can seem unstable, most of all where that element is among its competing phases.", "r²SCAN can give a metal moments that are too large, or that the real one lacks, and can choose the wrong order."], "structure": {"cell": {"a": 8.971, "c": 3.64}, "sites": [["Ce", "1a", 0, 0, 0], ["Ce", "1d", "1/3", "2/3", 0.5], ["Co", "3j", 0.1017, 0.3947, 0], ["Co", "3j", 0.3962, 0.211, 0], ["Co", "3k", 0.0453, 0.7661, 0.5], ["Co", "3k", 0.539, 0.1003, 0.5], ["P", "1e", "2/3", "1/3", 0], ["P", "3j", 0.0688, 0.6297, 0], ["P", "3k", 0.2674, 0.0386, 0.5]], "relaxed_in": "r²SCAN", "starting_structure": "a calculated one from the Materials Project"}, "values": {"mean_charges_e": {"Ce": 1.49, "Co": 0.14, "P": -0.67}, "charges_of_unlike_sites_e": {"Co1": 0.06, "Co2": 0.06, "Co3": 0.04, "Co4": 0.41, "P1": -0.44, "P2": -0.7, "P3": -0.71}, "mean_basin_volumes_Å3": {"Ce": 16.7, "Co": 10.4, "P": 13.7}}, "ground_state": {"method": "r²SCAN", "program": "our DFT code", "energy_above_hull_meV_per_atom": 2, "magnetic_order": "ferromagnetic"}, "run_times": {"this_property": ["Our DFT code, r²SCAN single point with Bader charges (21 atoms, 504 k-points, spin-polarised): 6.5 min on 16 vCPUs (AMD EPYC)."]}}